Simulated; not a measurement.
{"material": "amorphous TiO₂", "defect": "interstitial Li", "method": "These results are calculated by density functional theory, in the hybrid HSE06 unless a key names another functional. The film is modelled by 6 periodic cells, with no surface, which were chosen from 8 for a low energy and a wide gap. First the learned potential PET-MAD-S 1.6 quenched them from the melt at about 50 K/ps, with springs to keep hot anions from pairing. r²SCAN then aged each by keeping whichever of over 100 local disturbances lowered it, and r²SCAN+rVV10 relaxed it to zero stress. Plain r²SCAN then relaxed its atoms once more. Each site is a random hollow of a cell. The film only relaxes about the defect, and isn't melted or annealed with it, so an impurity that was there during growth may be bonded otherwise. The search can move the defect by a bond or more, and to another place at each charge. Our plane-wave PAW DFT code relaxed each charge at fixed volume and spin, first in r²SCAN (500 eV) from distorted starts and from the neighbouring charges' structures, and then in HSE06 (450 eV) from the best of those, at Γ. Spin–orbit coupling and zero-point motion are left out. Charged cells have Kumagai and Oba's correction, and vertical levels that of Gake et al., both in our own code, with the film's dielectric constants from perturbation theory in r²SCAN, at Γ in one to three of its cells.", "known_error": "In our tests, mostly on vacancies, H and main-group guests in oxides and nitrides, a site's thermodynamic level in HSE06 moved by 0.05 eV in VASP at the same structures (root mean square), by 0.2 in a cell four times as large, and by 0.2 with 60% more starts, which moved a mean of six sites by 0.1. Most hardly moved, and a few by 1 eV or more. Those starts moved HSE06's vertical levels by 0.4 eV, and formation energies in both HSE06 and r²SCAN by 0.2, apart from two sites in Si₃N₄. Where we compared them, HSE06's gaps of such cells lay from about 1.5 eV under measured ones (SiO₂ and AlN) to about 1 over (Nb₂O₅), so whether a level near an edge is in a real film's gap isn't settled.", "check_against_measurements": "In HSE06, eleven vertical levels in amorphous oxides were 0.9 eV from measured absorption, photoemission and detrapping energies (root mean square), which misses our bar of 0.6, though an absorption also has the attraction that these leave out. The error in a change was 1.2 eV, against 2.1 for predicting none. HSE06's thermodynamic levels in two silicate glasses failed against redox potentials in melts: under 80% of pairs were in order, and changes were worse than predicting none. A melt compensates each charge and these cells don't, and the errors follow the defect's charge, by about 1 eV for each unit.", "definitions": "A level is the Fermi level at which two relaxed charges are equal in energy, whatever barrier lies between them. A vertical level keeps the atoms of its first charge, and has no attraction between electron and hole. Each method's edges are its own highest filled and lowest empty levels of the same cell with nothing added. They can be tail states, and they and the film's own traps can lie on the miscoordinated atoms that a fast quench leaves. U is the level at which a charge gains an electron less that at which it loses one. It is given only at sites where every carrier is on or beside the defect, and the spin on the Li changes in both steps with no bond between anions made or broken, so its mean needn't be the difference of the mean levels. A carrier counts as spread if under about half of it lies in a sphere of 15 atoms' volume. So small a cell can't hold a shallow, hydrogen-like state. A state with no unpaired electron is spin-restricted. Each method has its own state of each charge, which is the lowest that it found, except that one with a spread carrier has to be 0.7 eV lower to count, and one with a carrier trapped elsewhere 0.5 eV. Charges that weren't tried can be lower, as the film itself can trap further carriers. A bond is any contact within 0.45 Å of the covalent radii's sum that no third atom bridges at over 80°. Formation energies have the Fermi level at the method's own valence edge, and exchange atoms with bcc Li. They leave out what the glass itself gained, where undoing the defect shows a gain. If the Li held all the change, its formal valence would be the charge. An atom's spin or share is that in its Voronoi cell.", "charges_tried": ["+1", "0"], "site": "1 of 6", "place_angstrom": [9.52, 5.5, 8.87], "the_host_cells_atoms_by_number_of_bonds_in_r2scan": {"O": {"2": 14, "3": 55, "4": 3}, "Ti": {"4": 1, "5": 11, "6": 22, "7": 2}}, "structure_before_relaxing_made_from_the_r2scan_host": {"lattice_angstrom": [[10.664, 0.099, 0.021], [0.099, 10.546, 0.112], [0.021, 0.118, 11.075]], "positions_angstrom": {"O1": [8.8, 3.4, 10.56], "O2": [9.72, 7.33, 10.16], "O3": [4.75, 6.49, 8.78], "O4": [3.1, 1.81, 10.62], "O5": [5.94, 9.86, 2.09], "O6": [5.13, 2.06, 8.07], "O7": [6.82, 10.5, 8.27], "O8": [3.29, 4.92, 2.75], "O9": [7.16, 10.32, 5.16], "O10": [10.29, 5.09, 1.02], "O11": [1.79, 2.48, 8.04], "O12": [2.86, 7.14, 7.31], "O13": [4.77, 0.85, 5.67], "O14": [10.26, 10.37, 5.11], "O15": [7.7, 7.9, 4.35], "O16": [4.46, 7.49, 2.28], "O17": [3.17, 9.18, 0.49], "O18": [6.52, 1.99, 11.0], "O19": [8.03, 10.03, 11.21], "O20": [10.56, 7.24, 7.83], "O21": [1.97, 7.42, 9.89], "O22": [2.68, 9.36, 2.98], "O23": [3.44, 0.05, 8.22], "O24": [3.84, 6.53, 4.94], "O25": [1.55, 10.35, 9.68], "O26": [4.18, 1.03, 3.21], "O27": [5.15, 9.0, 4.48], "O28": [8.65, 10.0, 3.05], "O29": [1.54, 6.83, 1.8], "O30": [9.84, 3.79, 7.91], "O31": [1.67, 1.27, 3.7], "O32": [7.6, 3.96, 4.65], "O33": [9.68, 2.14, 3.57], "O34": [9.09, 7.87, 1.73], "O35": [2.23, 4.7, 11.14], "O36": [9.08, 6.11, 3.54], "O37": [8.79, 5.57, 6.03], "O38": [9.51, 9.46, 8.94], "O39": [1.17, 9.17, 7.6], "O40": [0.3, 9.16, 2.86], "O41": [4.83, 3.27, 4.34], "O42": [8.1, 3.45, 1.87], "O43": [4.47, 4.78, 6.66], "O44": [0.3, 9.07, 0.34], "O45": [8.47, 1.62, 6.17], "O46": [6.2, 7.94, 11.08], "O47": [2.41, 3.32, 5.16], "O48": [3.74, 4.14, 9.2], "O49": [6.92, 1.63, 3.42], "O50": [5.19, 10.28, 10.47], "O51": [0.47, 2.68, 10.43], "O52": [5.61, 3.86, 1.54], "O53": [7.49, 5.64, 0.33], "O54": [6.21, 4.44, 9.73], "O55": [10.56, 7.53, 4.98], "O56": [2.18, 8.62, 5.2], "O57": [6.32, 6.72, 5.97], "O58": [9.71, 1.13, 1.04], "O59": [5.24, 8.75, 7.02], "O60": [1.5, 4.92, 8.7], "O61": [6.12, 5.5, 3.34], "O62": [4.41, 6.05, 11.19], "O63": [0.78, 4.79, 3.56], "O64": [0.85, 3.05, 1.94], "O65": [8.29, 8.88, 6.92], "O66": [8.31, 1.38, 9.09], "O67": [10.45, 3.67, 5.52], "O68": [1.2, 5.61, 6.14], "O69": [10.38, 1.09, 7.86], "O70": [7.39, 6.85, 8.74], "O71": [2.15, 0.57, 5.9], "O72": [7.06, 3.81, 7.34], "Ti73": [9.82, 2.92, 1.1], "Ti74": [3.1, 5.91, 9.79], "Ti75": [6.64, 3.42, 3.13], "Ti76": [5.33, 3.8, 8.12], "Ti77": [3.32, 10.65, 10.24], "Ti78": [4.73, 5.55, 1.94], "Ti79": [8.93, 7.76, 8.34], "Ti80": [7.44, 5.97, 4.61], "Ti81": [0.98, 4.05, 7.27], "Ti82": [3.41, 1.68, 4.71], "Ti83": [3.72, 8.1, 3.95], "Ti84": [9.38, 8.11, 3.58], "Ti85": [5.81, 10.7, 3.7], "Ti86": [1.64, 8.59, 1.57], "Ti87": [0.62, 2.85, 3.87], "Ti88": [0.65, 8.61, 9.5], "Ti89": [4.6, 6.89, 6.95], "Ti90": [1.29, 10.05, 4.34], "Ti91": [9.83, 2.5, 9.2], "Ti92": [6.24, 6.41, 10.04], "Ti93": [1.54, 0.41, 7.6], "Ti94": [1.39, 4.95, 1.73], "Ti95": [1.28, 7.54, 6.52], "Ti96": [9.12, 6.42, 0.58], "Ti97": [3.77, 4.58, 4.9], "Ti98": [5.05, 0.29, 7.38], "Ti99": [10.35, 5.62, 4.93], "Ti100": [9.4, 9.91, 1.3], "Ti101": [5.06, 8.83, 0.93], "Ti102": [8.68, 0.77, 4.37], "Ti103": [2.23, 3.2, 9.84], "Ti104": [8.46, 3.6, 6.33], "Ti105": [6.75, 8.65, 5.86], "Ti106": [7.0, 3.58, 0.18], "Ti107": [6.84, 0.49, 10.09], "Ti108": [8.76, 10.77, 7.73], "Li109": [9.52, 5.5, 8.87]}}, "gap_in_hse06_ev": 4.27, "gap_in_r2scan_ev": 3.01, "levels": [{"charges": "+1/0", "above_valence_edge_in_hse06_ev": 3.5, "below_conduction_edge_in_hse06_ev": 0.77, "above_valence_edge_in_r2scan_ev": 2.9, "notes_on_hse06": ["Here a carrier lies mainly on the film's atoms beyond the defect's first neighbours at charge 0, in a trap that the film has anyway or that the defect made."]}], "states_in_hse06": [{"charge": "+1", "unpaired_electrons": 0, "lowest_of_the_charges_tried_at_fermi_levels": "below 3.50 eV", "formation_energy_in_r2scan_ev": -5.08, "correction_included_in_hse06_ev": 0.1, "bonds_of_the_added_Li": "O at 1.82, O at 1.91, O at 1.96, O at 2.12 Å", "unpaired_electrons_tried_in_either_method": [0], "starts": {"HSE06": 1, "r²SCAN": 6}, "largest_force_ev_per_angstrom": 0.039, "relaxed_positions_of_atoms_that_moved_over_0.15_angstrom": {"O21": [1.85, 7.3, 9.84], "O47": [2.41, 3.35, 5.46], "O60": [1.44, 4.74, 8.55], "Ti81": [1.05, 3.87, 7.05], "Ti97": [3.74, 4.61, 5.05], "Li109": [10.97, 6.05, 9.34]}}, {"charge": "0", "unpaired_electrons": 1, "carriers": "some trapped elsewhere in the film", "lowest_of_the_charges_tried_at_fermi_levels": "above 3.50 eV", "formation_energy_in_r2scan_ev": -2.18, "bonds_of_the_added_Li": "O at 1.83, O at 1.91, O at 1.94, O at 2.11 Å", "atoms_with_most_spin": [{"atom": "Ti74", "spin": 0.86, "from_the_added_atom_angstrom": 2.9, "bonds": "O at 1.97, O at 2.00, O at 2.04, O at 2.07, O at 2.08, O at 2.33 Å"}], "other_minima": [{"uncorrected_energy_over_this_in_hse06_ev": 0.18, "unpaired_electrons": 1}], "unpaired_electrons_tried_in_either_method": [1], "starts": {"HSE06": 2, "r²SCAN": 12}, "largest_force_ev_per_angstrom": 0.025, "relaxed_positions_of_atoms_that_moved_over_0.15_angstrom": {"O21": [1.75, 7.36, 9.83], "O41": [4.68, 3.31, 4.41], "O47": [2.38, 3.33, 5.45], "O60": [1.49, 4.79, 8.58], "Ti73": [9.88, 2.93, 0.96], "Ti81": [1.07, 3.88, 7.08], "Ti97": [3.7, 4.61, 5.05], "Li109": [10.94, 6.06, 9.3]}}]}